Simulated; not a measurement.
{"formula": "In2Se2S", "space_group": "I4_1md", "property": "point defect", "of": {"defect": "N on Se's site"}, "method": {"name": "r²SCAN+rVV10 supercell at one k-point, searched from several starting structures in PBEsol, corrected for its size, and set against HSE06's band edges", "program": "VASP 6.6.1, with our DFT code for the band edges and the permittivity, and pydefect 0.10.1 for the correction", "known_error": "Twenty-four acceptors' levels were 0.26 eV from measured ones on average, and mostly too deep; formation energies were 0.5 eV off for Schottky and Frenkel pairs, nearly all in halides, and a like calculation of neutral oxygen vacancies was 0.8 eV off."}, "notes": ["Charges from +1 to −1 were calculated, in a supercell of 50 atoms whose images lie 12.0 Å apart. There, at one mean-value k-point, away from Γ, VASP relaxed ten defect structures with PBEsol, and then, with r²SCAN+rVV10, the best at each charge that the defect held. A relaxation stops, often at its first step in the second functional, once it is predicted to gain under 4 meV more in the first or 8 meV in the second, and that gain is counted. One that runs out of steps may have up to 50 meV left. The size correction (after Kumagai and Oba) uses a static permittivity of 7.1 to 8.3 by axis.", "Only the nearest neighbours are listed, so longer bonds may be left out.", "The remaining notes are on the crystal's structure and ground state.", "The gap in r²SCAN+rVV10 is typically 20 to 30% too narrow, by our tests."], "caution": "Some of these results are doubtful; see the notes after them.", "structure": {"cell": {"a": 7.421, "c": 11.952}, "sites": [["In", "8b", 0, 0.2388, 0], ["Se", "8b", 0, 0.24, 0.2171], ["S", "4a", 0, 0, 0.6297]], "relaxed_in": "r²SCAN+rVV10", "starting_structure": "a calculated one from the Alexandria database"}, "values": {"host_band_gap_eV": 2.35, "stable_charges": [1, 0, -1], "transition_levels": [{"charges": "+1/0", "above_valence_band_eV": 0.54, "below_conduction_band_eV": 1.81}, {"charges": "0/-1", "above_valence_band_eV": 1.18, "below_conduction_band_eV": 1.18}], "formation_energy_with_fermi_level_at_valence_band_top_eV": {"+1": 2.42, "0": 2.96, "-1": 4.13}, "formation_energy_with_fermi_level_in_mid_gap_eV": 2.96, "growth_for_these_energies": {"favours_the_defect": "most", "chemical_potentials_from_elements_at_0_K_eV": {"N": -1.03, "Se": -0.75}, "in_equilibrium_with": ["the phases into which the crystal would decompose, in its place", "N₂ gas at 1000 K and 1 bar", "solid In₂Se₃ (structure by analogy)", "solid InSe from the Materials Project"]}, "unpaired_electrons": {"+1": 0, "0": 1, "-1": 0}, "capture_of_a_carrier": {"charge_before": -1, "captures": "hole", "zero_phonon_line_eV": 1.18, "relaxation_energy_eV": 0.58, "mean_phonon_energy_meV": 21, "huang_rhys_factor": 27.1, "classical_barrier_to_nonradiative_capture_eV": 0.16, "emission_peak_if_radiative_eV": 0.6, "emission_width_at_300_K_eV": 0.42}}, "ground_state": {"method": "r²SCAN+rVV10", "program": "our DFT code", "energy_above_hull_meV_per_atom": 86, "magnetic_order": "none"}, "notes_on_the_results": {"notes": ["Aligned by the mean electrostatic potential, HSE06's valence-band top lies 0.29 eV below r²SCAN+rVV10's, and its conduction-band bottom 0.24 eV above r²SCAN+rVV10's, whose gap is 1.83 eV with the supercell's settings. Unless it is said below, a deep level stays put while those edges move, so its depth changes by that edge's shift.", "At a charge of −1, it has 3 In at 2.09 to 2.13 Å, where Se had 3 In at 2.60 to 2.65 Å, and lies 0.5 Å off the site. At a charge of 0, with one unpaired electron and 72% of the atoms' spin on one N, it has 3 In at 2.16 Å, where Se had 3 In at 2.60 to 2.65 Å, and lies 0.9 Å off the site. At a charge of +1, it has 1 Se at 2.00 Å and 3 In at 2.21 Å, where Se had 3 In at 2.60 to 2.65 Å, and lies 1.3 Å off the site, and one Se atom has moved 0.9 Å towards the defect's site.", "These energies put the crystal 86 meV per atom above its competing phases of other formulas, so it is taken as level with them, which narrows the chemical potentials' range or fixes them.", "At a charge of −1 the defect can capture a hole from the valence-band top, which frees 1.18 eV. The atoms then move, by 4.7 amu^½ Å in mass-weighted distance, and give 0.58 eV to phonons, so the emission peaks at 0.60 eV. Of that relaxation, 0.11 eV is the correction for the cell's size, mostly for the ions' polarisation beyond it. The motion and its forces are only those within the cell. By the forces that set off that motion, the phonons' mean energy is 21 meV, and so the Huang–Rhys factor is 27. That makes the band 0.26 eV wide at half its height in the cold, and 0.42 eV at 300 K. The two states' parabolas cross 0.16 eV up, which is the classical barrier to capture without light. Any error in HSE06's gap passes into these energies. Stiff modes rule the phonons' mean energy, so the Huang–Rhys factor is a lower bound. In our tests in GaN, this method's emission peaks were 0.15 to 0.9 eV too low.", "At a charge of +1 at least one starting structure didn't settle, or rearranged the whole cell, and is left out.", "N₂ is taken as no richer than at 1000 K and 1 bar, and all else is at 0 K. No growth is in equilibrium with so unstable a crystal. Its own atoms' chemical potentials are on average 0.09 eV higher than those that are used, and one element's may be many times that, which would shift the formation energies, but not the levels."]}, "run_times": {"this_property": ["Our DFT code, r²SCAN single point, 2 runs (10 atoms): 5 s (3×3×3 k-mesh) and 13 s (5×5×5 k-mesh) on 4 vCPUs (Intel Xeon).", "Our DFT code, r²SCAN single point with band energies, 4 runs (10 atoms): from 9 s (3×3×3 k-mesh, bands at 8 k-points) to 32 s (3×3×3 k-mesh, bands at 42 k-points) on 4 vCPUs (Intel Xeon), summing to 72 s.", "Our DFT code, HSE06 single point with band energies (10 atoms, 3×3×3 k-mesh, bands at 2 k-points): 61 s on 16 vCPUs (AMD EPYC).", "Our DFT code, r²SCAN DFPT Γ-point phonons, permittivity and Born charges with their ground state (10 atoms, 75 k-points, further k-points of its own for the field's response): 85 s on 4 vCPUs (AMD EPYC 9R45).", "pydefect, finite-size charge corrections, 10 runs: 2 to 4 s each on 4 vCPUs, summing to 23 s.", "Its runs, timed or not, include those on the perfect crystal, and any on an element, but not those behind its hull of competing phases."]}}